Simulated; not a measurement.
{"formula": "CaPdF6", "space_group": "R-3", "property": "Seebeck coefficient against doping and temperature", "of": {"carriers": "holes"}, "method": {"name": "Boltzmann equation at a constant relaxation time, on HSE06's bands with spin–orbit coupling, as our own script fitted them to its levels and r²SCAN's", "program": "The DFT code and BoltzTraP2 26.3.1"}, "notes": ["BoltzTraP2 interpolated the bands from 60 k-points that symmetry leaves distinct, and misses further points near the edges by about 1 meV.", "Each mass is that of one parabolic band with as many holes and the same conductivity or Seebeck coefficient.", "The values without an axis are for grains of all orientations side by side.", "While one sign of carrier conducts, the coefficient depends on how the relaxation time changes with energy, and not on its length. The second set of values has scattering in proportion to the density of states, which in doped crystals missed measurements by more, nearly always falling short, and sometimes had the wrong sign.", "Doping only moves the Fermi level in the static crystal's bands, which is crude at 10²¹ per cm³. Phonon drag and polarons are left out, and whether the crystal can be so doped or so heated isn't calculated.", "The remaining notes are on the crystal's structure and ground state.", "In our tests on compounds of Rh, Ir, Pd, Pt or Au with oxygen or a halogen, the gap in r²SCAN was typically 30 to 50% narrower than HSE06's, which may itself be too wide."], "caution": "Some of these results are doubtful; see the notes after them.", "values": {"net_doping_per_cm3": [1e+18, 1e+19, 1e+20, 1e+21], "seebeck_coefficient_microvolt_per_K": {"300 K": [838, 639, 441, 241], "600 K": [869, 670, 472, 272], "900 K": [893, 694, 496, 296]}, "seebeck_coefficient_with_scattering_by_density_of_states_microvolt_per_K": {"300 K": [866, 668, 470, 277], "600 K": [914, 716, 518, 318], "900 K": [922, 724, 525, 325]}, "seebeck_coefficient_by_axis_microvolt_per_K": {"a": {"300 K": [837, 639, 440, 240], "600 K": [867, 668, 470, 269], "900 K": [891, 693, 494, 295]}, "c": {"300 K": [839, 641, 442, 243], "600 K": [873, 674, 476, 276], "900 K": [896, 697, 499, 299]}}, "conductivity_over_relaxation_time_1e18_per_ohm_m_s": {"300 K": [0.0022, 0.022, 0.22, 2.1], "600 K": [0.0015, 0.015, 0.15, 1.4], "900 K": [0.0012, 0.012, 0.11, 1.1]}, "conductivity_over_relaxation_time_by_axis_1e18_per_ohm_m_s": {"a": {"300 K": [0.0022, 0.022, 0.22, 2.1], "600 K": [0.0014, 0.014, 0.14, 1.4], "900 K": [0.0011, 0.011, 0.11, 1.1]}, "c": {"300 K": [0.0022, 0.022, 0.22, 2.1], "600 K": [0.0015, 0.015, 0.15, 1.5], "900 K": [0.0012, 0.012, 0.12, 1.2]}}, "fermi_level_below_the_valence_band_top_eV": {"300 K": [-0.21, -0.15, -0.09, -0.03], "600 K": [-0.46, -0.34, -0.22, -0.1], "900 K": [-0.71, -0.53, -0.35, -0.17]}, "conductivity_mass_in_electron_masses": {"300 K": [13, 13, 13, 14], "600 K": [19, 19, 19, 20], "900 K": [24, 24, 25, 25]}, "seebeck_mass_in_electron_masses": {"300 K": [14, 14, 14, 14], "600 K": [9.1, 9.1, 9.1, 8.7], "900 K": [7.3, 7.3, 7.3, 7.1]}, "highest_power_factor_over_relaxation_time_1e10_W_per_m_K2_s": {"300 K": 12, "600 K": 10, "900 K": 9.8}, "doping_at_that_power_factor_per_cm3": {"300 K": 1e+21, "600 K": 1e+21, "900 K": 1e+21}, "seebeck_coefficient_at_that_power_factor_microvolt_per_K": {"300 K": 241, "600 K": 272, "900 K": 296}, "gap_of_these_bands_eV": 4.49}, "structure": {"cell": {"a": 5.184, "c": 14.659}, "sites": [["Ca", "3a", 0, 0, 0], ["Pd", "3b", 0, 0, 0.5], ["F", "18f", 0.0373, 0.3653, 0.2432]], "relaxed_in": "r²SCAN", "starting_structure": "a measured one from the Crystallography Open Database"}, "ground_state": {"method": "r²SCAN", "program": "dft", "energy_above_hull_meV_per_atom": 0, "magnetic_order": "none"}, "notes_on_the_results": {"notes": ["The holes are so heavy that they may hop rather than move in bands, which the calculation assumes.", "The bands are r²SCAN's, corrected by a fit to HSE06's own levels at 48 k-points. Near the edges the fit misses a point that is left out of it by about 2 meV, on average.", "The bands have a gap of 4.49 eV, against a gap of 2.68 eV in r²SCAN with spin–orbit coupling.", "Within 0.3 eV of their top, the valence bands have maxima at the zone-boundary point k = (0.5, 0, 0.5) (3 valleys) and at a point near k = (0.43, −0.02, 1.27) (6 valleys, 0.19 eV lower). Here k is in the reciprocal axes of the conventional cell. Valleys with a barrier of under 15 meV between them count as one.", "The highest power factor is sought among the dopings of 10¹⁷ to 10²¹ per cm³ that give the coefficient the carriers' own sign, and leave the Fermi level within 0.5 eV of the gap. At 300, 600 and 900 K it is still rising at one of those limits."], "on_the_method": {"known_error": "In our only tests with gaps over 1 eV in r²SCAN, on three oxides and TiCoSb, whose gaps reach 2.2 eV, it fell short of all 14 measured coefficients, typically by a third."}}, "run_times": {"this_property": ["r²SCAN+SOC single point with band energies, 3 runs (8 atoms, 98 k-points): from 8 s (bands at 14 k-points) to 10 s (bands at 60 k-points) on 16 vCPUs (AMD EPYC), summing to 27 s.", "Gaussian-process model of a hybrid's correction to the bands, 3 runs: 1 s each on 4 vCPUs (Intel Xeon), summing to 3 s.", "HSE06+SOC single point with band energies, 2 runs (8 atoms, 4×4×4 k-mesh, light settings): 58 s (bands at 15 k-points) and 98 s (bands at 19 k-points) on 16 vCPUs (AMD EPYC).", "BoltzTraP2, band interpolation and Boltzmann transport (8 atoms, 5 bands, 60 irreducible k-points): 7 s on 4 vCPUs (Intel Xeon).", "BoltzTraP2, band interpolation and search for valleys (8 atoms, 5 bands, 60 irreducible k-points): 3 s on 4 vCPUs (Intel Xeon).", "Together these used 50 vCPU-minutes."]}}